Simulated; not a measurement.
{"formula": "La11Co5In", "space_group": "C2/m", "property": "a calculation that gave no result", "of": {"calculation": "the spins' linear response", "settings": {"transition": "Curie", "functional": "r2SCAN"}}, "method": {"name": "the spins' linear response, for the crystal as relaxed in r²SCAN", "program": "dft"}, "notes": ["The remaining notes are on the crystal's structure and ground state.", "r²SCAN puts the magnetic metals Cr, Fe and Co too low in energy beside many of their compounds, so one that has been made can seem unstable, most of all where that element is among its competing phases."], "caution": "The crystal's structure or ground state is in some doubt; see the notes after the results.", "structure": {"cell": {"a": 11.201, "b": 13.736, "c": 6.955, "beta": 114.23}, "sites": [["La", "2a", 0, 0, 0], ["La", "4i", 0.3482, 0, 0.1302], ["La", "8j", 0.0873, 0.2313, 0.8114], ["La", "8j", 0.2119, 0.3774, 0.4462], ["Co", "2d", 0, 0.5, 0.5], ["Co", "8j", 0.176, 0.1794, 0.1865], ["In", "2c", 0, 0, 0.5]], "relaxed_in": "r²SCAN", "starting_structure": "a calculated one from the Alexandria database"}, "ground_state": {"method": "r²SCAN", "program": "dft", "energy_above_hull_meV_per_atom": 90, "magnetic_order": "ferromagnetic", "kind_of_order_is_decided_in_this_method": false}, "notes_on_the_results": {"notes": ["The calculation in r²SCAN gave no ordering temperature. In this calculation the moments die, so there is nothing to couple.", "The remaining notes are on the crystal's structure and ground state.", "The magnetic order is undecided, since no order with opposed spins was tried. DFT often gives a metal weak moments that the real one lacks, so this one's may not be real."]}, "run_times": {"this_calculation": ["r²SCAN single point (17 atoms, 36 k-points, spin-polarised, light settings): 16 s on 16 vCPUs (AMD EPYC)."]}}